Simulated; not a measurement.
{"formula": "Sr3(PO4)2", "space_group": "R-3m", "property": "relaxed structure and ground state", "method": {"name": "r²SCAN", "program": "dft", "in_general": "The crystal is relaxed with density functional theory in a plane-wave PAW code, using r²SCAN, a meta-GGA functional, with spin. DFT starts from a learned potential's guess (PET-MAD or PET-OMat) where that lies near the starting structure, and from the starting structure too where the guess goes far. A few collinear magnetic orders are tried wherever a moment survives, and the relaxation keeps the starting symmetry unless such an order lowers it. All this is at 0 K, for perfectly ordered crystals, without zero-point energy, spin–orbit coupling, a Hubbard U or long-range dispersion forces."}, "values": {"volume_Å3_per_atom": 12.79, "density_g_per_cm3": 4.52, "formation_energy_eV_per_atom": -3.162, "cohesive_energy_eV_per_atom": 5.84, "band_gap_eV": 6.45, "least_direct_gap_eV": 6.61, "magnetic_order": "none"}, "structure": {"cell": {"a": 5.391, "c": 19.821}, "sites": [["Sr", "3a", 0, 0, 0], ["Sr", "6c", 0, 0, 0.2066], ["P", "6c", 0, 0, 0.4067], ["O", "6c", 0, 0, 0.3294], ["O", "18h", 0.156, 0.844, 0.5668]], "relaxed_in": "r²SCAN", "starting_structure": "a measured one from the Crystallography Open Database", "before_relaxation": {"space_group": "R-3m", "cell": {"a": 5.388, "c": 19.786}, "sites": [["Sr", "3a", 0, 0, 0], ["Sr", "6c", 0, 0, 0.2067], ["P", "6c", 0, 0, 0.4065], ["O", "6c", 0, 0, 0.3284], ["O", "18h", 0.1562, 0.8438, 0.5669]]}}, "measured": ["Measured at 300 K: a = 5.388 Å and c = 19.786 Å (Ji et al., The Journal of Physical Chemistry C, 2015; COD 1529463). The relaxed volume is 0.3% larger. In the measured cell, the relaxed fractional coordinates put every atom within 0.02 Å of its measured place."], "notes_on_the_results": {"notes": ["Relaxed Sr₃(PO₄)₂: space group R-3m, 13 atoms in the primitive cell, 12.79 Å³ per atom, 4.52 g/cm³", "Neighbours: Sr1 has 12 O (6 at 2.58 and 6 at 3.11 Å). Sr2 has 10 O (1 at 2.44, 3 at 2.69 and 6 at 2.75 Å). P has 4 O (1 at 1.53 and 3 at 1.55 Å). O1 has 1 P at 1.53 Å and 4 Sr (1 at 2.44 and 3 at 3.11 Å). O2 has 1 P at 1.55 Å and 4 Sr (1 at 2.58, 1 at 2.69 and 2 at 2.75 Å). The shortest Sr–P distance is 3.29 Å and Sr–Sr 3.49 Å.", "Formation energy: −3.162 eV per atom, from fcc Sr (space group Fm-3m, ferromagnetic in r²SCAN, unlike the real metal; the moments lower it by about 8 meV per atom), black P (space group Cmce; measured enthalpies usually start from red P or else from white P, which lies higher) and O₂ molecules.", "Magnetism: no moments survive from a start with parallel spins.", "Band gap (r²SCAN): 6.45 eV, indirect, from the zone-boundary point k = (0, 0, 1.5) to Γ. The least direct gap is 6.61 eV, at a point near k = (0.1, 0.01, 1.46). Here k is in the reciprocal axes of the conventional cell."]}, "run_times": {"this_calculation": ["r²SCAN single point, 2 runs (13 atoms): 9 s (245 k-points) and 10 s (108 k-points, spin-polarised) on 4 vCPUs (AMD EPYC).", "r²SCAN relaxation (13 atoms, 108 k-points, 5 steps): 10 s on 4 vCPUs (AMD EPYC).", "r²SCAN single point with band energies, 4 runs (13 atoms, 108 k-points): from 8 s (bands at 19 k-points) to 11 s (bands at 51 k-points) on 4 vCPUs, summing to 37 s.", "Together these used 4.4 vCPU-minutes."]}}